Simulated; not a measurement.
{"series": "MoO2(acac)2* + O* → MoO2(CH3C(O)CHC(CH2)O)(acac)* + OH* (acac is acetylacetonate, C5H7O2), on the clean faces of conductors", "what_changes": "the face", "about": "These values are gathered from the members' own records, and the series may have further members that aren't given here. A pair of members is compared in the methods that have both. The methods disagree on it if two put it in opposite orders, each by more than any stated margin, and it's otherwise too close to tell if one is within that margin. Signs are counted likewise. A percentage is null where the mean size is within the margin. Agreement between methods doesn't show that they're right.", "quantities": [{"quantity": "the reaction's energy, in eV", "methods_and_checks": ["Plane-wave PAW DFT. rev-vdW-DF2 made the structures and vibrations, from starts that learned potentials proposed, and r²SCAN+rVV10, optB88-vdW and RPBE are single points on those structures. optB88-vdW is close kin to rev-vdW-DF2, so their agreement shows little, and RPBE has no dispersion, so it binds large fragments too weakly. A star marks what is adsorbed. Each fragment is alone in its cell on a clean face, where a film that grows is crowded and rough. Energies are electronic, with no zero-point energy unless they say so. Against 9 binding energies of H, O and small molecules on Ru, Rh and Ir, derived from measurements, the mean absolute error was 0.33 eV (29% of the mean size) in rev-vdW-DF2, 0.49 (43%) in r²SCAN+rVV10, 0.33 (29%) in optB88-vdW and 0.29 (25%) in RPBE. In rev-vdW-DF2, all of them were too strong. RPBE's error is mostly that of NH₃ and two alkanes, which it binds too weakly or not at all. In rev-vdW-DF2, 7 differences between them of over 0.2 eV (0.61 on average) were 25% off, and 100% had the right sign. So rev-vdW-DF2 missed our pass mark (0.2 eV and 25%, with differences under 50% off and 85% right in sign). Trends between faces are barely tested. No measured case had a halogen, a precursor or a large ligand, or was on Mo or a compound. In all 26 whole reactions that were checked against tabulated enthalpies (of metal halides, carbonyls and RuO₄), all four methods put the way from the gaseous precursor to the film too far uphill, by a mean 1.6 to 1.9 eV a molecule (47% to 57% of the mean size). Their spread doesn't show this error, and how it's shared among the steps is unknown."], "members": [{"member": "Mo(111)", "rev-vdW-DF2": -0.65, "r²SCAN+rVV10": -0.78, "optB88-vdW": -0.48, "RPBE": -0.13}, {"member": "Mo(321)", "rev-vdW-DF2": -0.7, "r²SCAN+rVV10": -0.85, "optB88-vdW": -0.51, "RPBE": -0.04}], "agreement": {"margin": 0.05, "all methods but RPBE": {"on_each_member's_sign": {"agree": 2, "disagree": 0}, "on_each_pair's_order": {"agree": 0, "disagree": 0, "too_close_to_tell": 1}}, "all methods": {"on_each_member's_sign": {"agree": 1, "disagree": 0, "too_close_to_tell": 1}, "on_each_pair's_order": {"agree": 0, "disagree": 1}}, "r²SCAN+rVV10 against rev-vdW-DF2": {"on_each_member's_sign": {"agree": 2, "disagree": 0}, "on_each_pair's_order": {"agree": 0, "disagree": 0, "too_close_to_tell": 1}, "mean_difference": -0.14, "mean_absolute_difference_as_percent_of_the_mean_size": 20.7, "mean_absolute_difference_in_changes_between_members_as_percent_of_their_mean_size": null}, "optB88-vdW against rev-vdW-DF2": {"on_each_member's_sign": {"agree": 2, "disagree": 0}, "on_each_pair's_order": {"agree": 0, "disagree": 0, "too_close_to_tell": 1}, "mean_difference": 0.18, "mean_absolute_difference_as_percent_of_the_mean_size": 26.7, "mean_absolute_difference_in_changes_between_members_as_percent_of_their_mean_size": null}, "RPBE against rev-vdW-DF2": {"on_each_member's_sign": {"agree": 1, "disagree": 0, "too_close_to_tell": 1}, "on_each_pair's_order": {"agree": 0, "disagree": 0, "too_close_to_tell": 1}, "mean_difference": 0.59, "mean_absolute_difference_as_percent_of_the_mean_size": 87.4, "mean_absolute_difference_in_changes_between_members_as_percent_of_their_mean_size": null}}}, {"quantity": "the barrier, as the rise from the reactants to the highest of them, the top and the products, in eV", "methods_and_checks": ["Plane-wave PAW DFT. rev-vdW-DF2 made the structures and vibrations, from starts that learned potentials proposed, and r²SCAN+rVV10, optB88-vdW and RPBE are single points on those structures. optB88-vdW is close kin to rev-vdW-DF2, so their agreement shows little, and RPBE has no dispersion, so it binds large fragments too weakly. A star marks what is adsorbed. Each fragment is alone in its cell on a clean face, where a film that grows is crowded and rough. Energies are electronic, with no zero-point energy unless they say so. Against 15 barriers of small molecules on Ru, Rh, Ir and NiAl, derived from measurements (three are those of functionals that match molecular beams, one of them RPBE), the mean absolute error was 0.41 eV (46% of the mean size) in rev-vdW-DF2, 0.50 (55%) in r²SCAN+rVV10, 0.35 (39%) in optB88-vdW and 0.16 (18%) in RPBE. On average rev-vdW-DF2 put the 7 from the gas 0.56 eV (77%) too low, the 5 splittings on the surface 0.29 eV (31%) too low and the 3 recombinations 0.28 eV (22%) too high. In rev-vdW-DF2, 29 differences between them of over 0.2 eV (0.87 on average) were 58% off, and 86% had the right sign. So rev-vdW-DF2 missed our pass mark (0.2 eV and 25%, with differences under 50% off and 85% right in sign). RPBE met it. Trends between faces are barely tested. No measured case had a halogen, a precursor or a large ligand, or was on Mo or a silicide. In all 26 whole reactions that were checked against tabulated enthalpies (of metal halides, carbonyls and RuO₄), all four methods put the way from the gaseous precursor to the film too far uphill, by a mean 1.6 to 1.9 eV a molecule (47% to 57% of the mean size). Their spread doesn't show this error, and how it's shared among the steps is unknown."], "members": [{"member": "Mo(111)", "rev-vdW-DF2": 0.81, "r²SCAN+rVV10": 0.79, "optB88-vdW": 0.87, "RPBE": 0.79}, {"member": "Mo(321)", "rev-vdW-DF2": 1.5, "r²SCAN+rVV10": 1.56, "optB88-vdW": 1.46, "RPBE": 2.04}], "agreement": {"margin": 0.05, "all methods but RPBE": {"on_each_member's_sign": {"agree": 2, "disagree": 0}, "on_each_pair's_order": {"agree": 1, "disagree": 0}}, "all methods": {"on_each_member's_sign": {"agree": 2, "disagree": 0}, "on_each_pair's_order": {"agree": 1, "disagree": 0}}, "r²SCAN+rVV10 against rev-vdW-DF2": {"on_each_member's_sign": {"agree": 2, "disagree": 0}, "on_each_pair's_order": {"agree": 1, "disagree": 0}, "mean_difference": 0.02, "mean_absolute_difference_as_percent_of_the_mean_size": 3.5, "mean_absolute_difference_in_changes_between_members_as_percent_of_their_mean_size": 11.6}, "optB88-vdW against rev-vdW-DF2": {"on_each_member's_sign": {"agree": 2, "disagree": 0}, "on_each_pair's_order": {"agree": 1, "disagree": 0}, "mean_difference": 0.01, "mean_absolute_difference_as_percent_of_the_mean_size": 4.3, "mean_absolute_difference_in_changes_between_members_as_percent_of_their_mean_size": 14.5}, "RPBE against rev-vdW-DF2": {"on_each_member's_sign": {"agree": 2, "disagree": 0}, "on_each_pair's_order": {"agree": 1, "disagree": 0}, "mean_difference": 0.26, "mean_absolute_difference_as_percent_of_the_mean_size": 24.2, "mean_absolute_difference_in_changes_between_members_as_percent_of_their_mean_size": 81.2}}}]}